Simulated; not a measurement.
{"formula": "WIr3", "space_group": "P6_3/mmc", "property": "core-level shift in X-ray photoemission", "of": {"line": "Ir 4f", "reference": "iridium, in space group 225"}, "method": {"name": "r²SCAN without spin–orbit coupling, with a core electron lifted to the Fermi level on one atom in a supercell of 48 atoms, and the valence electrons relaxed (ΔSCF). Our own script subtracts the reference crystal's result", "program": "VASP 6.6.1", "known_error": "In our tests on 43 lines of metals it missed the measured shifts by 0.3 eV on average, and Pd's and Pt's in intermetallics were about 0.6 too high."}, "notes": ["A positive shift is a higher binding energy than the reference's. The initial-state part is from the level's depth in the ground state, and the screening part is positive where the hole is screened less well than in the reference. Satellites, vibrations and surfaces are left out.", "The level's depth is from the crystal's own cell, and the screening part from two runs of the supercell with the same settings, with the hole and without. There the hole's atom is a species of its own, and the others may have softer PAW files.", "The reference was calculated at its measured structure."], "values": {"binding_energy_from_the_fermi_level_eV": 60.91, "binding_energy_shift_eV": 0.11, "initial_state_part_eV": 0.07, "screening_part_eV": 0.03, "counted_from": "the Fermi level", "reference_counted_from": "the Fermi level"}, "structure": {"cell": {"a": 5.508, "c": 4.397}, "sites": [["W", "2c", "1/3", "2/3", 0.25], ["Ir", "6h", 0.8336, 0.6672, 0.25]], "relaxed_in": "r²SCAN", "starting_structure": "a measured one from the Crystallography Open Database"}, "ground_state": {"method": "r²SCAN", "program": "our DFT code", "energy_above_hull_meV_per_atom": 0, "magnetic_order": "none"}, "run_times": {"this_property": ["VASP, r²SCAN ground state with its core levels, 2 runs: 13 s (1 atom, 24×24×24 k-mesh) and 65 s (8 atoms, 891 k-points) on 16 vCPUs (AMD EPYC).", "VASP, r²SCAN ΔSCF core-level binding energy from a ground state and a core-hole run, 2 runs (4×4×4 k-mesh): 4.0 min (27 atoms) and 32 min (48 atoms) on 16 vCPUs.", "Together these used 10 vCPU-hours.", "Its runs, timed or not, include those on its reference."]}}